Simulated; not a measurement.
{"formula": "K3TiF6", "space_group": "P-1", "property": "orbital make-up of the electronic states", "method": {"name": "r²SCAN+U (U = 1.4 eV on Ti), with Löwdin's projections of the states", "program": "our DFT code", "known_error": "In our tests on eleven compounds of Cr to Ni, VASP's U, which acts on other orbitals than our DFT code's, gave the d states 1 to 9 points more of the valence edge, in one made the lowest empty state another band's, and moved the d states' centre up by up to 0.4 eV and the anion's p down by up to 0.6 in the five where those were compared, while another choice of orbitals often changes a share by 10 to 60% of itself."}, "notes": ["Our DFT code projects the states on free atoms' orbitals, made orthogonal by Löwdin's method, and our own script averages over energy, so counts and shares are approximate.", "A shell's centre is the mean energy of the middle 80% of its filled states, over all its element's atoms, and its marks are the means around their 10% and 90% points. Its count includes its share of the bonds, so a formally empty shell has one too.", "What a shell has below the lowest energy that is counted, as in the 2s bands of N, O and F, is left out, so its count can be short.", "Energies are from the valence-band top, and states are counted down to −12 eV, or −17 for K 3p. A shell may have gaps between its marks, so its centre is a mean and needn't be a level. Weight in a distant band can pull a mark far out, and the centre too.", "The U lowers the filled states of the shell that it acts on and raises the empty ones, so these figures depend on its size.", "The shares of the highest filled and the lowest empty state are means over any states that are degenerate with them. Those within 0.3 eV can differ, since a flatter band nearby can outweigh that state.", "The rest of the states lies in shells that aren't named, such as most elements' outer s, or in no orbital, as between the atoms. Most metals' empty p shells aren't projected on, so their neighbours' counts and shares take in part of that weight.", "The remaining notes are on the crystal's structure and ground state.", "In our tests on five chlorides and bromides, the gap in r²SCAN with a U was up to 1.5 eV too narrow. We have tested no fluoride, whose gap may be several eV too narrow.", "r²SCAN+U can choose the wrong magnetic order, or give one to a crystal that really has none.", "A U can give moments to a compound with one d electron that really has none, as it does the metal SrVO₃, and VO₂, whose ions really pair."], "caution": "The crystal's structure or ground state is in some doubt; see the notes after the results.", "structure": {"cell": {"a": 6.004, "b": 6.252, "c": 6.123, "alpha": 91.17, "beta": 117.56, "gamma": 119.03}, "sites": [["K", "1a", 0, 0, 0], ["K", "2i", 0.495, 0.2578, 0.7264], ["Ti", "1g", 0, 0.5, 0.5], ["F", "2i", 0.0437, 0.8009, 0.3683], ["F", "2i", 0.0722, 0.6807, 0.8112], ["F", "2i", 0.4453, 0.6572, 0.6806]], "relaxed_in": "r²SCAN+U (U = 1.4 eV on Ti)", "starting_structure": "a calculated one from the Open Quantum Materials Database"}, "values": {"filled_shells": {"K 3p": {"electrons_per_atom": 6.0, "centre_eV": -14.04, "lower_mark_eV": -14.2, "upper_mark_eV": -13.7}, "Ti 3d": {"electrons_per_atom": 2.0, "centre_eV": -3.67, "lower_mark_eV": -6.6, "upper_mark_eV": 0.0}, "F 2p": {"electrons_per_atom": 5.7, "centre_eV": -5.57, "lower_mark_eV": -6.5, "upper_mark_eV": -4.8}}, "shares_within_0.3_eV_of_the_valence_band_top_percent": {"Ti 3d": 84, "F 2p": 14, "the rest": 2}, "shares_within_0.3_eV_of_the_conduction_band_bottom_percent": {"Ti 3d": 89, "F 2p": 9, "the rest": 2}, "shares_of_the_highest_filled_state_percent": {"Ti 3d": 84, "F 2p": 15, "the rest": 1}, "shares_of_the_lowest_empty_state_percent": {"Ti 3d": 88, "F 2p": 8, "the rest": 4}, "other_spins_edge_below_the_valence_band_top_eV": 4.61, "other_spins_edge_above_the_conduction_band_bottom_eV": 0.64, "top_and_bottom_have_opposite_spins": false}, "ground_state": {"method": "r²SCAN+U", "program": "our DFT code", "energy_above_hull_meV_per_atom": 15, "magnetic_order": "ferromagnetic", "kind_of_order_is_decided_in_this_method": false}, "repeats": [{"of": "the analysis of the shells", "report": ["Our own script projected VASP's r²SCAN+U states of our DFT code's structure on free atoms' orbitals, made orthogonal by Löwdin's method, so counts and shares are approximate.", "VASP can't search for the lowest filling of the d orbitals, so it was started from the one that our DFT code found, and kept that.", "Filled states per atom, of the shells that this analysis covers, with their centre, and in brackets their mean energies around the 10% and the 90% mark: K 3p, 6.0 electrons at −14.31 eV (−14.50 to −13.94); Ti 3d, 1.9 electrons at −3.73 eV (−6.80 to −0.01); F 2p, 5.7 electrons at −5.81 eV (−6.71 to −5.04).", "Energies are from the valence-band top, and states are counted down to −12 eV, or −17 for K 3p. A shell may have gaps between its marks, and a little weight in a distant band can pull either one far out.", "The highest energy at which K 3p holds most of the states is −13.90 eV, and the next band begins 6.70 eV above that.", "VASP's U acts on other orbitals than our DFT code's. In our tests on eleven crystals it gave the metal's d states 1 to 9 percentage points more of the valence edge, and in one the lowest empty state was another band's. It put the d states' centre up to 0.4 eV higher in the five where that was compared, and in two of those the anion's p centre 0.3 to 0.6 eV lower."]}, {"of": "the analysis of the band edges", "report": ["Our own script projected VASP's r²SCAN+U states of our DFT code's structure on free atoms' orbitals, made orthogonal by Löwdin's method, so counts and shares are approximate.", "VASP can't search for the lowest filling of the d orbitals, so it was started from the one that our DFT code found, and kept that.", "States within 0.3 eV of the valence-band top: 85% Ti 3d and 13% F 2p. The highest filled state itself is 85% Ti 3d and 13% F 2p.", "States within 0.3 eV of the conduction-band bottom: 89% Ti 3d and 9% F 2p. The lowest empty state itself is 88% Ti 3d, 8% F 2p and 4% in other orbitals.", "The analysis covers only Ti 3d and F 2p, so any other shell, such as the s of K and Ti, counts among the other orbitals, however large its part.", "The other spin's edge lies 4.84 eV below the top and 0.63 eV above the bottom. The top and the bottom have the same spin.", "VASP's U acts on other orbitals than our DFT code's. In our tests on eleven crystals it gave the metal's d states 1 to 9 percentage points more of the valence edge, and in one the lowest empty state was another band's. It put the d states' centre up to 0.4 eV higher in the five where that was compared, and in two of those the anion's p centre 0.3 to 0.6 eV lower."]}], "notes_on_the_results": {"notes": ["The highest energy at which K 3p holds most of the states is −13.64 eV, and the next band begins 6.65 eV above that.", "The remaining notes are on the crystal's structure and ground state.", "The crystal lies 15 meV per atom above another structure of this formula, one built by analogy with a form of K₃TiCl₆, in space group P2_1/c.", "The magnetic order is undecided, since the lowest states are too close to rank with confidence.", "The electrons with a U may settle in several states, and this is the lowest that a search found in this cell."]}, "run_times": {"this_property": ["Our DFT code, r²SCAN+U single point with density of states (10 atoms, 5×5×5 k-mesh, 11×11×11 k-mesh for the density of states, spin-polarised): 52 s on 16 vCPUs (AMD EPYC)."]}}